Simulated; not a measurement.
{"material": "amorphous SiO₂/largely crystalline HfO₂ with an oxide layer of 50% C and 50% Ca", "family": "dipole layers between amorphous silica and largely crystalline hafnia", "design": {"dopant": "C", "codopant": "Ca", "share": 50}, "added_cations_1e14_per_cm2": {"C": 3.63, "Ca": 3.63}, "method": "Learned potentials made this structure. NEP89 quenched the two films, and PET-MAD relaxed them, and then, with every mass set to 25 u, melted the middle of the stack at 5000 K, held it at 3200 K for 4.5 ps, cooled it to 1400 K in 9 ps and then to 100 K, and relaxed it. r²SCAN at 500 eV (PAW, Γ point, dipole correction) then relaxed it for up to 12 steps, towards 0.12 eV/Å. Atoms tagged 0 stayed where the potentials put them, and those tagged 2 moved as one body. The undoped stacks' and crystalline oxides' values were calculated beforehand in the DFT code, with the same PAW files. A threshold shift is the vacuum step of a blank, which is the same stack with a layer of HfO₂, less this stack's. In trials with C alone, no chain of bonds joined the silica to the hafnia in 12 of 16 cells. The shift of such a cell is that of two separate faces with the oxide between them, and not of a bonded gate stack. About half of the carbon was free CO₂.", "check_against_measurements": "This method missed its check: for six elements, differences between mean shifts were 0.32 V off, where 0.25 was allowed and predicting no change gives 0.44. That supports a large change's direction, and not its size. The other quantities are unchecked. No measured shift was compared for C. No measured shift was compared for Ca.", "limits": "There is no silicon channel, gate metal or fixed charge, and the layer was put at the interface by hand. The potentials have no explicit long-range electrostatics. PET-MAD's energies favour large dipoles more than r²SCAN's do, so it probably exaggerates differences between layers. The slab's free faces can set its gap. The melt's height is fixed by an assumed volume for each oxide, which the added thickness mostly repeats.", "note": "This is one small glass. Its step scatters from glass to glass by 0.6 to 1.2 V, depending on the layer, so only the mean of many is a prediction. A state's shares are as the DFT code divides it among the atoms, and another division would give other shares.", "zero_of_the_shifts": "The blank only adds HfO₂ to HfO₂, which should shift nothing, yet its vacuum step lies 0.26 ± 0.05 V from that of the stack with no layer, for an unknown cause. So the zero of these shifts is unsure by about that much, and those from the blank were mostly more negative than the measured ones.", "threshold_shift_of_all_cells_V": {"mean": -0.777, "standard_error": 0.092, "cells": 124, "mean_from_the_stack_with_no_layer": -0.517}, "r2SCAN": {"vacuum_step_hafnia_less_silica_eV": -0.385, "slab_gap_eV": 4.567, "highest_filled_state_shares": {"O": 0.95, "Si": 0.0, "Hf": 0.05, "Ca": 0.0, "C": 0.0}, "lowest_empty_state_shares": {"O": 0.71, "Si": 0.22, "Hf": 0.03, "Ca": 0.03, "C": 0.01}, "threshold_shift_V": -1.03, "largest_force_left_eV_per_angstrom": 0.066, "dopants": {"C": {"effective_coordination_number": 2.72, "oxygen_bond_angstrom": 1.256, "share_of_its_oxygens_on_Si": 0.0, "share_of_its_oxygens_on_Hf": 0.45}, "Ca": {"effective_coordination_number": 5.36, "oxygen_bond_angstrom": 2.346, "share_of_its_oxygens_on_Si": 0.24, "share_of_its_oxygens_on_Hf": 0.47}}, "Si_O_Si_bridges": 47, "oxygens_on_one_Si": 2, "O_O_bonds": 0}, "structure_from_the_learned_potentials": {"cell_angstrom": [10.5, 10.5, 29.0], "elements": "O O O O O Si Si O Si Si Si O Si Si O O O Si O Si Si O O Si Si Si O O O O O Si O O O O O O O O Si O O O Si O O O O O O O O Si O O O Si Si O Si Si Si O Si O Si O O O O O Hf O O O Hf O Hf O O O O O O O Hf O O O Hf Hf O O O O Hf O O O O O O Hf Hf O Hf O Hf O O Hf O O Hf Hf O O Hf O Hf O Hf O Hf O Hf O O Hf O Hf O O Hf O O O O O O O Hf Hf O Ca O O C Ca O O O C C O Ca O C O O O Ca O", "tags": "10101100000011110010110100110001001100111010000101011100101101001011011021122222121211221221222121211111111222211122211221121112221212122121121111111111111111111111", "positions_angstrom": [[9.85, 7.353, 10.474], [6.463, 9.793, 5.019], [8.309, 5.858, 12.018], [7.145, 3.904, 5.4], [5.601, 5.361, 12.039], [9.334, 0.759, 8.783], [5.062, 9.721, 5.857], [4.737, 3.018, 5.943], [2.286, 0.317, 5.937], [1.471, 7.931, 7.206], [6.609, 5.971, 8.292], [3.157, 4.156, 7.673], [2.093, 5.483, 11.58], [9.646, 5.844, 11.074], [1.21, 8.068, 8.774], [3.046, 4.414, 12.331], [5.326, 6.929, 7.918], [5.747, 4.28, 6.135], [2.548, 6.929, 12.114], [3.699, 2.698, 7.133], [0.253, 8.606, 9.942], [4.867, 3.108, 10.955], [3.79, 0.089, 5.301], [4.674, 4.067, 12.295], [8.681, 3.822, 5.968], [6.807, 9.943, 8.286], [0.49, 5.344, 11.863], [4.095, 8.377, 10.532], [4.597, 8.189, 5.748], [6.177, 4.528, 7.686], [0.676, 4.201, 8.312], [3.954, 2.172, 9.956], [8.748, 3.639, 7.588], [8.982, 10.395, 5.08], [0.421, 6.633, 16.054], [6.837, 5.934, 9.853], [1.889, 9.407, 6.648], [8.011, 6.479, 7.572], [9.769, 2.159, 9.498], [7.693, 0.719, 8.787], [2.151, 4.198, 8.934], [4.516, 2.015, 8.352], [0.04, 2.264, 16.408], [9.978, 0.842, 7.296], [9.97, 1.032, 5.68], [5.452, 10.163, 7.396], [8.366, 7.775, 5.257], [2.472, 2.844, 9.78], [2.732, 6.909, 6.954], [1.358, 9.011, 11.051], [0.962, 0.732, 5.073], [3.211, 9.39, 12.7], [3.671, 0.852, 10.884], [2.778, 8.389, 11.502], [9.45, 2.54, 5.321], [2.49, 1.681, 6.81], [6.456, 7.71, 11.76], [7.912, 9.303, 5.598], [5.651, 8.791, 10.891], [6.474, 9.018, 9.538], [9.066, 6.73, 6.312], [6.818, 6.182, 11.435], [4.341, 6.862, 6.608], [4.889, 5.607, 5.703], [4.211, 0.181, 12.295], [9.337, 5.275, 5.63], [9.742, 3.657, 8.849], [5.654, 10.102, 11.831], [0.046, 7.358, 6.642], [2.34, 5.434, 9.965], [9.303, 4.725, 9.965], [7.828, 9.237, 7.232], [9.508, 9.41, 22.441], [1.152, 0.705, 18.322], [3.812, 4.412, 18.235], [0.121, 0.661, 22.161], [6.84, 7.66, 23.532], [5.688, 2.41, 23.971], [4.249, 2.408, 22.451], [2.88, 9.402, 23.914], [6.399, 0.575, 18.266], [0.436, 5.911, 23.977], [1.174, 4.194, 18.228], [5.689, 5.914, 23.971], [3.967, 7.651, 18.479], [9.222, 2.414, 20.256], [6.84, 4.161, 23.537], [2.879, 5.905, 23.925], [3.977, 9.427, 20.31], [0.122, 4.159, 22.164], [9.505, 2.411, 22.444], [2.62, 7.614, 19.908], [2.843, 0.659, 21.966], [5.369, 4.158, 22.155], [2.88, 2.401, 23.93], [5.182, 2.598, 16.491], [9.507, 5.911, 22.44], [3.952, 2.428, 20.173], [0.436, 2.408, 23.981], [9.162, 4.194, 18.324], [6.692, 2.431, 19.945], [3.225, 7.268, 15.408], [9.216, 5.879, 20.325], [5.237, 2.296, 18.413], [10.402, 5.798, 18.719], [4.208, 0.822, 13.717], [10.395, 9.591, 18.555], [5.37, 7.657, 22.146], [4.251, 5.907, 22.45], [2.846, 7.646, 21.965], [8.127, 2.414, 23.909], [7.871, 7.682, 19.828], [6.416, 4.287, 18.162], [3.996, 5.877, 20.339], [1.588, 7.656, 23.55], [1.587, 4.156, 23.557], [8.096, 4.16, 21.952], [1.417, 5.93, 20.093], [5.27, 5.966, 18.663], [8.096, 0.665, 21.952], [6.837, 0.661, 23.534], [6.724, 5.922, 20.112], [2.592, 0.67, 19.79], [8.127, 9.411, 23.902], [2.599, 4.151, 19.83], [1.438, 2.442, 20.039], [7.787, 0.677, 19.825], [2.844, 4.148, 21.973], [0.437, 9.408, 23.978], [4.253, 9.407, 22.443], [1.441, 9.262, 19.836], [1.589, 0.656, 23.552], [1.484, 7.102, 17.893], [0.124, 7.661, 22.156], [7.77, 4.152, 19.807], [5.689, 9.41, 23.964], [8.128, 5.914, 23.904], [9.233, 9.459, 20.273], [8.098, 7.658, 21.949], [6.699, 9.4, 20.12], [9.43, 7.655, 18.421], [5.367, 0.66, 22.149], [10.479, 2.422, 18.569], [5.263, 9.361, 18.639], [1.715, 3.381, 15.461], [2.434, 5.242, 16.501], [5.095, 3.636, 13.766], [4.978, 6.301, 16.371], [1.145, 2.251, 15.775], [2.878, 9.663, 15.07], [6.497, 7.677, 18.313], [8.133, 3.12, 14.59], [0.774, 8.805, 16.628], [0.87, 7.537, 16.782], [8.731, 2.29, 14.032], [3.909, 0.568, 18.279], [6.294, 4.249, 15.718], [1.737, 1.162, 15.432], [4.358, 7.416, 15.996], [4.806, 8.596, 16.2], [9.887, 9.923, 9.55], [9.316, 1.48, 13.461], [3.705, 2.42, 14.948], [9.147, 0.673, 18.312]]}, "structure_after_r2SCAN": {"cell_angstrom": [10.5, 10.5, 29.0], "elements": "O O O O O Si Si O Si Si Si O Si Si O O O Si O Si Si O O Si Si Si O O O O O Si O O O O O O O O Si O O O Si O O O O O O O O Si O O O Si Si O Si Si Si O Si O Si O O O O O Hf O O O Hf O Hf O O O O O O O Hf O O O Hf Hf O O O O Hf O O O O O O Hf Hf O Hf O Hf O O Hf O O Hf Hf O O Hf O Hf O Hf O Hf O Hf O O Hf O Hf O O Hf O O O O O O O Hf Hf O Ca O O C Ca O O O C C O Ca O C O O O Ca O", "tags": "10101100000011110010110100110001001100111010000101011100101101001011011021122222121211221221222121211111111222211122211221121112221212122121121111111111111111111111", "positions_angstrom": [[9.857, 7.37, 10.467], [6.463, 9.793, 5.019], [8.303, 5.892, 12.003], [7.145, 3.904, 5.4], [5.517, 5.568, 11.908], [9.337, 0.768, 8.784], [5.062, 9.721, 5.857], [4.737, 3.018, 5.943], [2.286, 0.317, 5.937], [1.471, 7.931, 7.206], [6.609, 5.971, 8.292], [3.157, 4.156, 7.673], [2.097, 5.536, 11.57], [9.647, 5.863, 11.067], [1.214, 8.081, 8.771], [3.07, 4.452, 12.304], [5.326, 6.929, 7.918], [5.747, 4.28, 6.135], [2.542, 6.969, 12.142], [3.699, 2.698, 7.133], [0.266, 8.622, 9.946], [4.891, 3.235, 10.831], [3.79, 0.089, 5.301], [4.736, 4.182, 12.169], [8.681, 3.822, 5.968], [6.807, 9.943, 8.286], [0.498, 5.374, 11.851], [4.125, 8.44, 10.668], [4.597, 8.189, 5.748], [6.177, 4.528, 7.686], [0.676, 4.201, 8.312], [3.966, 2.216, 9.936], [8.748, 3.639, 7.588], [8.982, 10.395, 5.08], [-0.037, 7.373, 15.672], [6.891, 6.026, 9.837], [1.889, 9.407, 6.648], [8.011, 6.479, 7.572], [9.776, 2.166, 9.498], [7.702, 0.733, 8.747], [2.151, 4.213, 8.935], [4.516, 2.015, 8.352], [-0.408, 2.951, 16.151], [9.978, 0.842, 7.296], [9.97, 1.032, 5.68], [5.452, 10.163, 7.396], [8.366, 7.775, 5.257], [2.47, 2.865, 9.78], [2.732, 6.909, 6.954], [1.366, 9.034, 11.051], [0.962, 0.732, 5.073], [3.131, 9.52, 12.758], [3.723, 0.911, 10.864], [2.776, 8.459, 11.594], [9.45, 2.54, 5.321], [2.49, 1.681, 6.81], [6.574, 7.848, 11.774], [7.912, 9.303, 5.598], [5.657, 8.931, 11.015], [6.414, 9.172, 9.618], [9.066, 6.73, 6.312], [6.837, 6.309, 11.411], [4.341, 6.862, 6.608], [4.889, 5.607, 5.703], [4.111, 0.317, 12.364], [9.337, 5.275, 5.63], [9.742, 3.661, 8.853], [5.583, 10.19, 12.028], [0.046, 7.358, 6.642], [2.345, 5.462, 9.954], [9.308, 4.741, 9.958], [7.828, 9.237, 7.232], [8.872, 10.087, 22.204], [0.544, 1.367, 18.088], [3.198, 5.127, 18.044], [-0.516, 1.337, 21.924], [6.203, 8.336, 23.295], [5.052, 3.087, 23.734], [3.612, 3.085, 22.214], [2.244, 10.078, 23.677], [5.781, 1.258, 18.006], [-0.201, 6.587, 23.74], [0.567, 4.874, 17.984], [5.052, 6.59, 23.734], [3.364, 8.312, 18.239], [8.599, 3.088, 20.008], [6.204, 4.838, 23.3], [2.242, 6.582, 23.688], [3.354, 10.094, 20.068], [-0.515, 4.835, 21.928], [8.869, 3.087, 22.207], [2.009, 8.279, 19.669], [2.206, 1.335, 21.729], [4.732, 4.835, 21.918], [2.243, 3.077, 23.693], [4.378, 3.352, 16.282], [8.87, 6.587, 22.203], [3.32, 3.088, 19.915], [-0.2, 3.084, 23.744], [8.55, 4.865, 18.079], [6.059, 3.091, 19.716], [2.73, 7.92, 15.276], [8.595, 6.555, 20.085], [4.582, 2.949, 18.183], [9.784, 6.468, 18.491], [3.851, 1.159, 13.652], [9.786, 10.261, 18.302], [4.733, 8.333, 21.909], [3.615, 6.583, 22.214], [2.209, 8.323, 21.728], [7.491, 3.091, 23.672], [7.274, 8.354, 19.595], [5.8, 4.923, 17.949], [3.372, 6.569, 20.118], [0.952, 8.332, 23.313], [0.95, 4.832, 23.32], [7.46, 4.837, 21.715], [0.79, 6.604, 19.863], [4.67, 6.632, 18.465], [7.459, 1.341, 21.715], [6.2, 1.338, 23.298], [6.114, 6.578, 19.894], [1.972, 1.319, 19.55], [7.491, 10.088, 23.665], [1.967, 4.831, 19.602], [0.812, 3.113, 19.791], [7.174, 1.358, 19.572], [2.207, 4.825, 21.736], [-0.199, 10.085, 23.741], [3.616, 10.083, 22.206], [0.822, 9.917, 19.581], [0.952, 1.333, 23.316], [0.872, 7.728, 17.633], [-0.512, 8.338, 21.919], [7.16, 4.8, 19.578], [5.052, 10.087, 23.727], [7.492, 6.591, 23.667], [8.619, 10.133, 20.019], [7.462, 8.335, 21.712], [6.09, 10.084, 19.876], [8.827, 8.317, 18.167], [4.73, 1.337, 21.912], [9.885, 3.092, 18.315], [4.668, 10.026, 18.404], [1.253, 4.045, 15.146], [1.877, 5.877, 16.298], [5.194, 3.747, 13.61], [4.508, 6.948, 16.171], [0.692, 2.924, 15.503], [2.398, 10.303, 15.07], [5.908, 8.336, 18.109], [8.002, 4.534, 14.755], [0.256, 9.498, 16.421], [0.338, 8.215, 16.501], [8.57, 3.81, 14.037], [3.28, 1.194, 18.023], [5.778, 4.856, 15.634], [1.275, 1.832, 15.162], [3.876, 8.058, 15.83], [4.326, 9.243, 16.041], [9.889, 9.93, 9.545], [9.121, 3.11, 13.307], [3.228, 3.033, 14.482], [8.538, 1.351, 18.052]]}, "run_times": ["melt and quench of 2 cells with the learned potential PET-MAD, 64 runs (164 atoms): 2,156 to 4,932 s each on 4 vCPUs (AMD EPYC, Intel Xeon).", "r²SCAN relaxation, 125 runs (164 atoms): 141 to 1,114 s each on 16 vCPUs (AMD EPYC, Intel Xeon).", "HSE06 single point, 4 runs (164 atoms): 451 to 696 s each on 16 vCPUs (AMD EPYC)."]}